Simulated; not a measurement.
{"formula": "MnAu5", "space_group": "P4/mmm", "property": "magnetic ground state among collinear orders", "method": {"name": "r²SCAN", "program": "dft", "known_error": "On metals of V to Ni other than oxides and halides in our tests, it told rightly whether a magnet has a net moment or is an antiferromagnet in 82 of 96, made strong magnets' net moments 14% too large on average, and gave moments to 13 of 22 that have no magnetic order. Its competing phases and elements may have used any of our builds. Put on one zero, their energies agreed within 0.13 meV per atom in nine of ten, but about one magnetic run in fifty ended in another state."}, "notes": ["The moments are spins alone, and a site's is that within a sphere whose radius is about 0.4 of its atom's shortest bond.", "A label such as Au3 counts that element's sites, in the structure's order.", "The values with spin–orbit coupling rest on a further run, with no atom moved and the spins started along c. All the others leave it out.", "Moments that are too large can reverse the polarisation's sign, as they do in iron.", "In our tests r²SCAN made most magnetic metals' net moments too large, a few by over half. A weak moment can be several times too large, and even a large one may not be real."], "caution": "Some of these results are doubtful; see the notes after them.", "structure": {"cell": {"a": 2.993, "c": 11.528}, "sites": [["Mn", "1a", 0, 0, 0], ["Au", "1d", 0.5, 0.5, 0.5], ["Au", "2g", 0, 0, 0.3294], ["Au", "2h", 0.5, 0.5, 0.1536]], "relaxed_in": "r²SCAN", "starting_structure": "a calculated one from the Alexandria database"}, "values": {"magnetic_order": "ferromagnetic", "kind_of_order_is_decided_in_this_method": false, "net_moment_μB_per_formula_unit": 4.29, "magnetisation_T": 0.48, "site_moments_μB": {"Mn": 4.15, "Au3": 0.05}, "spin_polarisation_at_fermi_level_percent": -10, "with_spin_orbit": {"sizes_of_spin_moments_μB": {"Mn": 4.12}, "net_spin_moment_μB_per_formula_unit": 4.18}, "without_it_on_the_same_k_points": {"sizes_of_spin_moments_μB": {"Mn": 4.13}, "net_spin_moment_μB_per_formula_unit": 4.18}, "list_of_orders": [{"order": "spins opposed in none of the Mn–Mn pairs at 2.99 Å, none at 4.23 Å and all at 11.53 Å", "energy_meV_per_magnetic_atom": -61}, {"order": "spins opposed in all of the Mn–Mn pairs at 2.99 Å, none at 4.23 Å and all at 11.53 Å", "energy_meV_per_magnetic_atom": -29}, {"order": "spins opposed in half of the Mn–Mn pairs at 2.99 Å, half at 4.23 Å and none at 11.53 Å", "energy_meV_per_magnetic_atom": -18.1}, {"order": "parallel spins", "energy_meV_per_magnetic_atom": 0}]}, "ground_state": {"method": "r²SCAN", "program": "dft", "energy_above_hull_meV_per_atom": 45}, "notes_on_the_results": {"notes": ["A second start reached a lower form with another magnetic state, so the kind of order isn't decided.", "By their coarse meshes of k-points, the list's energies can be several meV off.", "The polarisation is averaged over about 0.1 eV, and is negative since it favours the minority spin.", "Started from a learned potential's guess instead, DFT relaxes the crystal into another form, with space group P4/mmm and 17.38 Å³ per atom, which is 21 meV per atom lower. That form is antiferromagnetic, with moments of up to 4.27 μB within atomic spheres.", "Another structure of this formula, one from Alexandria in space group Pmmn, lies 31 meV per atom below the crystal.", "The magnetic order is undecided, since the lowest states are too close to rank with confidence. One of them has opposed spins and no net moment, and the values are for another.", "This is the lowest state found from seven collinear starts. The list's distances and energies, per Mn, are from rougher runs with fewer k-points, on the structure relaxed from parallel spins. With the full k-points, and relaxed only where that promised a gain, the best other state lies 2.9 meV per Mn higher. The list leaves out further states, from +3.9 up.", "The rougher runs and the final ones disagree by far more than their k-points explain, so they probably reached different fillings of the orbitals. So the differences from parallel spins in the list aren't couplings of the spins, and the order is in doubt."]}}